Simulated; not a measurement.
{"film": "amorphous Si₂N₂O", "guest": "Zn", "charge": "0", "method": "Plane-wave PAW DFT in our DFT code, at Γ, in fixed periodic cells with one added atom of the guest. Many starts were proposed by a learned potential, and r²SCAN found every structure here, with a cutoff of 330 eV, coarse grids and a held total spin. Energies are single points at those structures, with a free spin and the program's search for lower electronic states, in r²SCAN, r²SCAN+rVV10 and PBEsol at 570 eV, and in HSE06 and DD-PBE0 at 510 eV. (The cutoffs are smooth, and the program's warnings quote their upper ends, 10% higher.) Another method may prefer another site, spin or path than r²SCAN's. DD-PBE0 is PBE0 with 1/ε∞ of exact exchange, here 0.3. A full shell with a wide gap was tested for a magnetic state only in r²SCAN. There is no spin–orbit coupling, and no thermal or zero-point term. A cell's highest filled and lowest empty Kohn–Sham levels are given where they lie at the guest, shifted for its images, which can put them outside the gap.", "cells": "The film is modelled by 6 periodic cells, with no surface, which were chosen from 32 for a low energy, a wide gap and few dangling bonds. First the learned potential PET-MAD-S 1.6 quenched 1 from the melt at a median rate of about 60 K/ps, with springs to keep hot anions from pairing; learned NEP potentials quenched 5 from the melt at a median rate of about 4 K/ps and a chosen density, with springs against gas molecules, and the learned PET-MAD-S 1.6 annealed those. r²SCAN, in an earlier build of our DFT code, then aged each by keeping whichever of over 100 local disturbances lowered it, and r²SCAN+rVV10 relaxed it to zero stress. This record uses 3 of them.", "check_against_measurements": "This film and charge haven't been checked. In the method's main check, which it missed, singly charged ions' barriers in SiO₂ and As₂Se₃ were about a quarter too low. Six looser comparisons were from 56% too low to 31% too high, and four disputed or doubtful measurements were missed by factors of 2 to 9.", "known_errors": "Cells' barriers scatter by a median 21% of their mean. A missed chain leaves a barrier too high, and a missed site too low. Searched twice as hard from another seed, 11 barriers under 2.8 eV moved by a mean of 7% (37% at worst). Higher ones are usually too high: 11 moved by a mean of 12% (39% at worst), mostly downwards. The RPA, at r²SCAN's structures, differed from 113 full shells' barriers by a mean of 4%, and VASP's r²SCAN from 14 barriers by 1%. In cells four times as large, 9 barriers at charge +1 moved by a mean of 1.4%, and 3 other saddles weren't found again. Real films have rarer and deeper traps, and other defects, than a few small cells do.", "film_alone": {"atoms_in_a_cell": {"N": 44, "O": 22, "Si": 44}, "density_g_per_cm3": 2.84, "r²SCAN_permittivity_at_Γ_as_a_median_of_three_cells": {"static": 6.3, "optical": 3.3}, "gap_at_Γ_eV": {"r²SCAN": 3.74, "r²SCAN+rVV10": 3.68, "PBEsol": 3.19, "HSE06": 4.68, "DD-PBE0": 5.89}, "flaws_summed_over_these_cells": {"O with 3 bonds": 1, "Si with 5 bonds": 1, "N with 4 bonds": 1, "N with 2 bonds": 1}}, "definitions": "A cell's barrier is the highest top on the lowest chain of hops found that takes the guest from its lowest site to a site at least 10 Å away, and counts from the lowest site. The search, in r²SCAN, pulled the guest from the low sites in many directions, ran elastic bands between some of them, converged the saddles that mattered, and relaxed to both sides of each. The other methods were run only at the first site and r²SCAN's one or two highest tops, so they can miss their own highest. It's that atom's own barrier, with no field and no other defect. The charge is the whole cell's, and the barrier has no correction for its images. The film's strain energy is that of its atoms as they stand, with the guest taken away, over the untouched film. Its lasting change compares the last site with the first, each emptied and relaxed. Two of the film's atoms count as bonded up to 0.33 Å over their covalent radii's sum, unless both are Si, Ge, B or P and they share two or more N, O or C neighbours. A bond is listed as broken or made only if their distance also changes by over 0.5 Å, and a metal's contacts with metals, Si or Ge aren't listed.", "this_charge's_mean_energy_over_the_stablest_at_mid-gap_eV": {"r²SCAN": 0.0, "HSE06": 0.0}, "methods_spread_percent_of_r²SCAN's": 15, "methods_agree_on_the_cells'_order": false, "by_cell": {"cell 1": {"search": "23 paths that a learned potential proposed, 227 pulls and 15 bands met 87 sites and 48 converged saddles, in 9,305 force calls, of which the last 3,836 gained little or nothing.", "r²SCAN": {"lowest_site": {"film's_bonds_changed": "none", "neighbours_Å": "none (the nearest is O at 2.69)", "guest's_Bader_charge_e": 0.16, "cell's_moment_μB": 0, "highest_filled_level": {"over_the_film's_valence_edge_eV": 1.38, "share_on_the_guest": 0.64}, "film's_strain_energy_eV": 0.09, "atoms_within_3.6_Å_of_the_guest_xyz": "O -1.93 1.84 0.36; O -0.04 -1.64 -2.19; O -1.51 -1.99 1.28; Si 2.66 1.70 0.25; O 2.58 0.93 1.66; Si -1.18 2.53 1.63; N 3.00 0.61 -1.05; O 0.12 2.08 2.51; N 1.56 2.93 -0.28; O -0.70 2.85 -1.74; Si 1.26 -2.58 -1.87; N 3.03 -1.59 0.67; N 1.19 -3.26 -0.32; N 0.94 -2.21 2.56; Si 1.90 -2.80 1.18"}, "highest_top": {"distance_from_the_lowest_site_Å": 6.0, "film's_bonds_changed_since_then": "none", "neighbours_Å": "N 2.43, Si 2.63, Si 2.69, Si 2.84", "guest's_Bader_charge_e": 0.2, "cell's_moment_μB": 0, "highest_filled_level": {"over_the_film's_valence_edge_eV": 1.38, "share_on_the_guest": 0.43}, "film's_strain_energy_eV": 1.16, "atoms_within_3.6_Å_of_the_guest_xyz": "N -2.36 0.38 -0.43; O -1.16 -1.90 -1.10; O 2.36 0.71 -0.41; Si 0.40 -2.42 -0.95; Si 1.83 1.84 0.73; N 1.31 0.96 2.23; O -1.70 -1.44 1.64; Si -2.06 -0.73 -1.77; Si -2.52 -0.09 1.25; Si -0.15 1.84 2.15; N -1.79 1.27 2.04; Si 2.35 -0.13 -1.89; N 0.39 2.88 0.86; O 0.82 -2.94 0.54; N 1.72 -1.76 -1.90; N -1.26 0.03 -3.13; O 1.47 0.52 -3.12"}, "hops": [{"top_eV": 1.29, "neighbours_at_the_top_Å": "O 2.21, Si 2.72", "next_site_eV": 0.78, "neighbours_there_Å": "Si 2.92", "guest_moves_Å": 4.3, "film's_largest_move_Å": 0.2}, {"top_eV": 2.19, "neighbours_at_the_top_Å": "N 2.43, Si 2.63, Si 2.69, Si 2.84", "next_site_eV": 0.48, "neighbours_there_Å": "N 1.95, N 2.22, Si 2.30, Si 2.85", "guest_moves_Å": 5.4, "film's_largest_move_Å": 0.7, "lesser_sites_passed": 3}, {"top_eV": 1.44, "neighbours_at_the_top_Å": "O 1.96, O 2.28, Si 2.33", "next_site_eV": 0.0, "neighbours_there_Å": "none (the nearest is O at 2.69)", "guest_moves_Å": 5.5, "film's_largest_move_Å": 0.7, "lesser_sites_passed": 2}], "film's_bonds_changed_at_the_end": "none", "lasting_change_in_the_film_eV": 0.0}}, "cell 2": {"search": "4 paths that a learned potential proposed, 314 pulls (88 of them drawing together atoms of the film that had lost a bond) and 11 bands met 90 sites and 25 converged saddles, in 11,771 force calls, of which the last 7,227 gained little or nothing.", "r²SCAN": {"lowest_site": {"film's_bonds_changed": {"broken": {"Si–N": 1, "Si–O": 3}, "made": {"Si–N": 1, "Si–Si": 1}}, "neighbours_Å": "O 1.83, O 1.90, N 1.97", "cell's_moment_μB": 0, "film's_strain_energy_eV": 5.8, "atoms_within_3.6_Å_of_the_guest_xyz": "O -0.30 -0.49 1.74; O -0.26 0.54 -1.81; N 1.90 -0.45 -0.24; Si 0.39 -0.39 -2.91; Si 2.63 0.46 -1.40; O 0.72 -1.87 -2.33; Si -0.54 -1.90 2.46; N -2.90 1.01 -0.82; Si 2.98 -0.84 0.99; N 2.26 2.17 -1.44; N 0.67 -3.41 0.04; O 2.61 0.06 2.30"}, "highest_top": {"distance_from_the_lowest_site_Å": 7.3, "film's_bonds_changed_since_then": {"broken": {"Si–N": 2, "Si–Si": 1}, "made": {"Si–N": 1, "Si–O": 3}}, "neighbours_Å": "O 2.03, Si 2.38, N 2.40", "guest's_Bader_charge_e": 0.51, "cell's_moment_μB": 0, "highest_filled_level": {"over_the_film's_valence_edge_eV": 1.41, "share_on_the_guest": 0.33}, "lowest_empty_level": {"over_the_film's_valence_edge_eV": 2.91, "share_on_the_guest": 0.33}, "film's_strain_energy_eV": 1.91, "atoms_within_3.6_Å_of_the_guest_xyz": "O -2.02 0.11 0.20; Si 1.01 2.09 0.53; N 0.33 0.45 2.34; O 1.72 -1.60 1.09; Si 1.85 -0.18 1.97; N 2.41 1.10 0.91; N 0.61 2.71 -1.11; Si -2.63 -1.13 1.05; Si -2.69 1.30 -0.74; N -1.73 -1.39 2.47; N 2.61 0.99 -1.88; Si 1.32 1.97 -2.49; Si -0.82 -0.18 3.36; N 0.10 1.06 -3.43"}, "hops": [{"top_eV": 2.83, "neighbours_at_the_top_Å": "N 2.12, O 2.31", "next_site_eV": 0.84, "neighbours_there_Å": "N 2.19, Si 2.40", "guest_moves_Å": 1.5, "film's_largest_move_Å": 2.0, "lesser_sites_passed": 2}, {"top_eV": 2.72, "neighbours_at_the_top_Å": "O 2.11, O 2.38, Si 2.39", "next_site_eV": 1.77, "neighbours_there_Å": "O 2.08, Si 2.40, O 2.48", "guest_moves_Å": 3.7, "film's_largest_move_Å": 1.8, "lesser_sites_passed": 1}, {"top_eV": 2.32, "neighbours_at_the_top_Å": "O 2.32", "next_site_eV": 2.1, "neighbours_there_Å": "none (the nearest is N at 2.55)", "guest_moves_Å": 4.4, "film's_largest_move_Å": 0.4, "lesser_sites_passed": 1}, {"top_eV": 3.15, "neighbours_at_the_top_Å": "N 2.04, Si 2.39", "next_site_eV": 1.25, "neighbours_there_Å": "N 1.99, O 2.24, Si 2.25", "guest_moves_Å": 3.2, "film's_largest_move_Å": 0.6, "lesser_sites_passed": 1}, {"top_eV": 3.35, "neighbours_at_the_top_Å": "O 2.03, Si 2.38, N 2.40", "next_site_eV": 2.0, "neighbours_there_Å": "none (the nearest is O at 2.64)", "guest_moves_Å": 4.1, "film's_largest_move_Å": 0.6}, {"top_eV": 2.91, "neighbours_at_the_top_Å": "O 2.16, Si 2.40", "next_site_eV": 1.86, "neighbours_there_Å": "Si 2.60", "guest_moves_Å": 5.3, "film's_largest_move_Å": 0.2, "lesser_sites_passed": 1}], "film's_bonds_changed_at_the_end": {"broken": {"Si–N": 1, "Si–Si": 1}, "made": {"Si–N": 1, "Si–O": 3}}, "lasting_change_in_the_film_eV": 0.26}}, "cell 3": {"search": "6 paths that a learned potential proposed, 1349 pulls (353 of them drawing together atoms of the film that had lost a bond) and 25 bands met 229 sites and 88 converged saddles, in 36,273 force calls, of which the last 4,371 gained little or nothing.", "r²SCAN": {"lowest_site": {"film's_bonds_changed": {"broken": {"Si–N": 4, "Si–O": 2}, "made": {"Si–N": 2, "Si–O": 2, "Si–Si": 1}}, "neighbours_Å": "N 1.89, N 1.89, N 1.92", "cell's_moment_μB": 0, "highest_filled_level": {"over_the_film's_valence_edge_eV": -0.79, "share_on_the_guest": 0.05}, "lowest_empty_level": {"over_the_film's_valence_edge_eV": 3.21, "share_on_the_guest": 0.04}, "film's_strain_energy_eV": 5.71, "atoms_within_3.6_Å_of_the_guest_xyz": "N 0.98 -1.60 -0.24; N 0.75 1.49 0.90; N -1.52 0.51 -1.06; Si -2.59 1.14 0.04; Si 2.56 -1.49 0.35; Si 2.38 1.34 1.24; Si -1.12 1.27 -2.48; N 3.00 0.21 -0.01; Si 0.41 -2.70 -1.35; Si -0.19 2.75 1.43; Si 0.33 -0.47 -3.10; N -0.58 -1.87 -2.50; N -2.95 -0.09 1.22; N -1.87 2.51 0.97; O -0.14 2.55 -2.23; N 1.87 0.28 -2.87; Si 3.02 0.86 -1.69; N -0.99 0.29 3.45"}, "highest_top": {"distance_from_the_lowest_site_Å": 9.3, "film's_bonds_changed_since_then": {"broken": {"Si–N": 4, "Si–O": 2, "Si–Si": 1}, "made": {"Si–N": 5, "Si–O": 2, "Si–Si": 1}}, "neighbours_Å": "O 1.99, O 2.00, O 2.35, N 2.39, N 2.44, Si 2.47", "cell's_moment_μB": 0, "highest_filled_level": {"over_the_film's_valence_edge_eV": -0.49, "share_on_the_guest": 0.03}, "lowest_empty_level": {"over_the_film's_valence_edge_eV": 2.6, "share_on_the_guest": 0.3}, "film's_strain_energy_eV": 5.78, "atoms_within_3.6_Å_of_the_guest_xyz": "O 1.36 -1.37 0.47; O -1.52 0.83 -1.01; O 1.25 0.93 1.75; N 1.71 1.50 -0.73; N -2.06 -0.43 1.24; Si 1.03 2.16 0.63; Si -1.29 2.18 0.13; Si 2.10 -0.44 1.69; Si -2.07 -0.42 -1.96; Si 0.56 -2.89 0.47; O -0.44 -2.53 1.69; N -0.71 -1.01 -2.84; Si -1.98 -2.01 1.74; O -2.68 -1.68 -1.17; N -0.08 -3.31 -1.08; Si 2.03 1.71 -2.35"}, "hops": [{"top_eV": 3.04, "neighbours_at_the_top_Å": "N 1.85, N 2.19, N 2.48", "next_site_eV": 0.56, "neighbours_there_Å": "N 1.95, N 2.02, O 2.15, Si 2.18", "guest_moves_Å": 3.2, "film's_largest_move_Å": 2.7, "lesser_sites_passed": 3}, {"top_eV": 2.53, "neighbours_at_the_top_Å": "N 1.89, N 1.98, N 2.17, Si 2.29", "next_site_eV": 1.64, "neighbours_there_Å": "N 1.92, N 1.95, N 2.02, N 2.35", "guest_moves_Å": 1.1, "film's_largest_move_Å": 1.6, "lesser_sites_passed": 1}, {"top_eV": 2.98, "neighbours_at_the_top_Å": "N 1.77, N 1.77", "next_site_eV": 0.51, "neighbours_there_Å": "N 1.96, N 2.23, Si 2.30", "guest_moves_Å": 3.7, "film's_largest_move_Å": 2.4, "lesser_sites_passed": 5}, {"top_eV": 2.51, "neighbours_at_the_top_Å": "N 2.23, Si 2.26, N 2.30, N 2.35, Si 2.54", "next_site_eV": 0.82, "neighbours_there_Å": "N 1.96, N 2.08, Si 2.35, Si 2.82", "guest_moves_Å": 4.2, "film's_largest_move_Å": 1.3, "lesser_sites_passed": 5}, {"top_eV": 3.06, "neighbours_at_the_top_Å": "N 1.86, N 1.99, O 2.35", "next_site_eV": 2.16, "neighbours_there_Å": "O 1.92, N 1.95, N 2.05", "guest_moves_Å": 3.3, "film's_largest_move_Å": 1.2, "lesser_sites_passed": 2}, {"top_eV": 3.32, "neighbours_at_the_top_Å": "O 1.99, O 2.00, O 2.35, N 2.39, N 2.44, Si 2.47", "next_site_eV": 2.57, "neighbours_there_Å": "N 1.90, O 1.92, O 2.13, Si 2.53", "guest_moves_Å": 3.7, "film's_largest_move_Å": 0.3, "lesser_sites_passed": 1}], "film's_bonds_changed_at_the_end": {"broken": {"Si–N": 4, "Si–O": 2, "Si–Si": 1}, "made": {"Si–N": 5, "Si–O": 2, "Si–Si": 1}}, "lasting_change_in_the_film_eV": -5.49}}}, "doubts": ["Some of these results are doubtful; see the notes after them."], "notes_on_the_results": {"doubts": ["At the lowest site in cell 2, the guest binds to or undoes a flaw of the cell's own (O with 3 bonds, Si with 5 bonds), which may hold some of the charge, and may be rarer in a real film.", "At the lowest site in cell 3, the guest binds to or undoes a flaw of the cell's own (N with 2 bonds), which may hold some of the charge, and may be rarer in a real film."]}, "run_times": ["further relaxations at one charge, in r²SCAN at the searches' cutoff, in our DFT code, 3 runs (111 atoms): 1,021 to 1,092 s each on 8 vCPUs (AMD EPYC 9755).", "a stretch of the search for hops, in r²SCAN at the searches' cutoff, in our DFT code, 12 runs (111 atoms): 2,839 to 7,567 s each on 16 vCPUs (AMD EPYC, AMD EPYC 9755, Intel Xeon).", "searches for saddles and their ends with a learned potential, and not DFT, 6 runs (111 atoms): 367 to 514 s each on one shared H100.", "saddles from proposed paths, in r²SCAN at the searches' cutoff, in our DFT code, 3 runs (111 atoms): 703 to 11,315 s each on 8 vCPUs (AMD EPYC, Intel Xeon).", "bands that could complete a lower chain, in r²SCAN at the searches' cutoff, in our DFT code, 3 runs (111 atoms): 71 to 85 s each on one H100.", "single points in r²SCAN, with the search for lower states, in our DFT code, 10 runs (110 to 111 atoms): 48 to 893 s each on 8 vCPUs (AMD EPYC, AMD EPYC 9755, Intel Xeon, Intel Xeon 6975P-C).", "single points in r²SCAN, then r²SCAN+rVV10, then PBEsol, with the search for lower states, in our DFT code, 6 runs (111 atoms): 64 to 316 s each on 8 vCPUs (AMD EPYC, AMD EPYC 9755, Intel Xeon).", "single points in HSE06, then DD-PBE0, with the search for lower states, in our DFT code, 6 runs (111 atoms): 14 to 20 s each on one H100.", "relaxations of the film with the guest taken out, in r²SCAN at the searches' cutoff, in our DFT code, 3 runs (110 atoms): 206 to 596 s each on 4 vCPUs (AMD EPYC 9755, Intel Xeon).", "a stretch of the search for hops, in r²SCAN at the searches' cutoff, in our DFT code (111 atoms): 438 s on one H100."]}